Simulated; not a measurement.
{"formula": "Zr2AgGa3", "space_group": "Cm", "property": "relaxed structure and formation energy", "method": {"name": "r²SCAN", "program": "dft", "known_error": "On alloys and other crystals with few anions or none in our tests, it missed measured formation enthalpies by 0.05 eV per atom and volumes by 1.5% on average. Its competing phases and elements may have used any of our builds. Put on one zero, their energies agreed within 0.13 meV per atom in nine of ten, but about one magnetic run in fifty ended in another state."}, "notes": ["A learned potential took the relaxation's first steps, and DFT finished it. No distortion of lower symmetry was looked for, except any that an order of spins or orbitals brings, so the crystal may be unstable against one.", "The hull is built from a list of measured and predicted phases of these elements, in the same method. Most of those were relaxed by a learned potential and then loosely by DFT, which in a few left the potential's cell as it was.", "In our tests the cohesive energies of 22 transition metals missed by 0.4 eV per atom on average, and a compound carries its elements' errors in proportion.", "The states at the Fermi level are averaged over about 0.1 eV.", "A label such as Zr1 counts that element's sites, in the structure's order.", "The formation energy is relative to ω-Zr (lower in r²SCAN than its usual form), fcc Ag and α-Ga.", "Our list of phases has no other structure of this formula, so none was compared."], "structure": {"cell": {"a": 10.052, "b": 4.187, "c": 6.661, "beta": 130.05}, "sites": [["Zr", "2a", 0, 0, 0], ["Zr", "2a", 0.0986, 0, 0.6079], ["Ag", "2a", 0.3839, 0, 0.2062], ["Ga", "2a", 0.3868, 0, 0.6144], ["Ga", "2a", 0.7055, 0, 0.4163], ["Ga", "2a", 0.7071, 0, -0.0057]], "relaxed_in": "r²SCAN", "before_relaxation": {"source": "a guess, made by putting other elements into another crystal's structure, and relaxing or resizing it with learned potentials", "space_group": "Cm", "cell": {"a": 10.181, "b": 4.13, "c": 6.729, "beta": 130.27}, "sites": [["Zr", "2a", 0, 0, 0], ["Zr", "2a", 0.1206, 0, 0.629], ["Ag", "2a", 0.3951, 0, 0.2176], ["Ga", "2a", 0.3978, 0, 0.616], ["Ga", "2a", 0.713, 0, 0.4206], ["Ga", "2a", 0.7143, 0, 0.0095]]}}, "values": {"formation_energy_eV_per_atom": -0.501, "energy_above_hull_meV_per_atom": 71, "cohesive_energy_eV_per_atom": 4.3, "band_gap_eV": 0.0, "states_at_fermi_level_per_eV_per_atom": 0.34, "unenhanced_sommerfeld_coefficient_mJ_per_K2_per_mol_of_atoms": 0.81, "density_g_per_cm3": 7.73, "volume_Å3_per_atom": 17.88, "magnetic_order": "none", "dimensions_of_bonding": 3, "is_polar": true, "nearest_neighbours_Å": {"Ag–Ga": 2.51, "Ga–Ga": 2.51, "Zr–Ga": 2.87}, "neighbours": {"Zr1": "9 Ga (8 at 2.92 to 3.01 and 1 at 3.37 Å), 3 Ag (2 at 3.11 and 1 at 3.16 Å) and 4 Zr (1 at 3.34, 1 at 3.49 and 2 at 3.73 Å)", "Zr2": "9 Ga at 2.87 to 3.39 Å, 3 Ag (2 at 2.96 and 1 at 3.07 Å) and 4 Zr (1 at 3.34, 1 at 3.49 and 2 at 3.73 Å)", "Ag": "4 Ga (2 at 2.51, 1 at 2.57 and 1 at 2.70 Å) and 6 Zr at 2.96 to 3.16 Å", "Ga1": "3 Ga (1 at 2.51 and 2 at 2.52 Å), 1 Ag at 2.70 Å and 6 Zr (5 at 2.87 to 3.01 and 1 at 3.37 Å)", "Ga2": "3 Ga (2 at 2.52 and 1 at 2.82 Å), 1 Ag at 2.57 Å and 6 Zr (4 at 2.99, 1 at 3.01 and 1 at 3.28 Å)", "Ga3": "2 Ga at 2.51 and 2.82 Å, 2 Ag at 2.51 Å and 6 Zr (5 at 2.92 to 2.97 and 1 at 3.39 Å)"}, "lowest_mixture_of_other_formulas": [{"formula": "Zr2Ga3", "space_group": "Fdd2", "share_of_atoms": 0.833, "formation_energy_eV_per_atom": -0.686, "structure_is_from": "the Materials Project"}, {"formula": "Ag", "share_of_atoms": 0.167}], "energy_above_that_mixture_meV_per_atom": 71}, "notes_on_the_results": {"notes": ["The relaxed crystal is itself among the listed phases, one built by analogy with a form of Zr₂CuGa₃.", "No lower state came from starting with parallel spins."]}, "run_times": {"relaxation_and_ground_state": ["The learned potential PET-MAD, first guess at the structure, which DFT may not use (6 atoms): 13 s on 4 vCPUs (AMD EPYC).", "r²SCAN single point, 5 runs (6 atoms): from 11 s (288 k-points, light settings) to 36 s (864 k-points) on 4 vCPUs (AMD EPYC), summing to 1.7 min.", "r²SCAN relaxation (6 atoms, 360 k-points, 7 steps): 13 s on 16 vCPUs (AMD EPYC).", "r²SCAN single point with band energies (6 atoms, 450 k-points, bands at 577 k-points): 12 s on 16 vCPUs (AMD EPYC).", "Together these used 14 vCPU-minutes."]}}